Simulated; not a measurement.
{"series": "Binding of L, with a charge of −1, to give Ca(II) with 1 × L, at a net charge of +1", "what_changes": "the ligand L", "about": "These values are gathered from the members' own records, and the series may have further members that aren't given here. A pair of members is compared in the methods that have both. The methods disagree on it if two put it in opposite orders, each by more than any stated margin, and it's otherwise too close to tell if one is within that margin. Signs are counted likewise. A percentage is null where the mean size is within the margin. Agreement between methods doesn't show that they're right.", "quantities": [{"quantity": "log₁₀ K of binding, with 12 outer waters", "methods_and_checks": ["Single points in def2-TZVPD and SMD water, with any CCSD(T) in a local approximation (DLPNO) and near its basis limit, on B3LYP-D4's structures and vibrations of the lowest forms that a learned potential proposed, at 25 °C. Any CCSD(T) has ωB97M-V's outer waters. All methods share their arrangements, which scatter by about 6 kJ/mol a solute, so small differences between members may be chance. Against 553 binding constants that were measured, or follow from measured constants, ωB97M-V's values with 12 outer waters were 2.5 powers of ten off on average (50% of their mean size), with a mean error of +1.8. The other methods' average misses were: PBE0-D3(BJ) 3.3, r²SCAN-D4 2.9, CCSD(T) 2.5 (on 131). Between like-charged cases that differ only in the ion or the ligand, the 2741 changes were off by 67% of their measured mean size, and 92% of the 1754 of a power of ten or more had the right sign. Within one oxidation state, the 2708 changes were off by 67% of their measured mean size, and 92% of the 1736 of a power of ten or more had the right sign. The check of ωB97M-V, whose marks were 2 powers of ten, 50% and 85%, was missed."], "members": [{"member": "acetate, as C₂H₃O₂⁻", "note": "[Ca(H₂O)₈]²⁺ + C₂H₃O₂⁻ ⇌ [Ca(C₂H₃O₂)(H₂O)₆]⁺ + 2 H₂O.", "ωB97M-V": 3.7, "PBE0-D3(BJ)": 4.6, "r²SCAN-D4": 3.5}, {"member": "acetylacetonate, as C₅H₇O₂⁻", "note": "[Ca(H₂O)₈]²⁺ + C₅H₇O₂⁻ ⇌ [Ca(C₅H₇O₂)(H₂O)₅]⁺ + 3 H₂O.", "ωB97M-V": 6.2, "PBE0-D3(BJ)": 9.2, "r²SCAN-D4": 7.5}, {"member": "bromide, as Br⁻", "note": "[Ca(H₂O)₈]²⁺ + Br⁻ ⇌ [CaBr(H₂O)₆]⁺ + 2 H₂O. Its record lists a doubt.", "ωB97M-V": -2.4, "PBE0-D3(BJ)": 0.2, "r²SCAN-D4": -2.4}, {"member": "chloride, as Cl⁻", "note": "[Ca(H₂O)₈]²⁺ + Cl⁻ ⇌ [CaCl(H₂O)₆]⁺ + 2 H₂O.", "ωB97M-V": -1.3, "PBE0-D3(BJ)": 0.3, "r²SCAN-D4": -1.3}, {"member": "fluoride, as F⁻", "note": "[Ca(H₂O)₈]²⁺ + F⁻ ⇌ [CaF(H₂O)₇]⁺ + H₂O.", "ωB97M-V": 3.2, "PBE0-D3(BJ)": 3.2, "r²SCAN-D4": 3.7}, {"member": "glycinate, as C₂H₄NO₂⁻", "note": "[Ca(H₂O)₈]²⁺ + C₂H₄NO₂⁻ ⇌ [Ca(C₂H₄NO₂)(H₂O)₅]⁺ + 3 H₂O.", "ωB97M-V": 1.3, "PBE0-D3(BJ)": 3.6, "r²SCAN-D4": 1.2}, {"member": "nitrate, as NO₃⁻", "note": "[Ca(H₂O)₈]²⁺ + NO₃⁻ ⇌ [Ca(NO₃)(H₂O)₆]⁺ + 2 H₂O.", "ωB97M-V": 3.6, "PBE0-D3(BJ)": 4.7, "r²SCAN-D4": 3.4}, {"member": "peroxide, as HO₂⁻", "note": "[Ca(H₂O)₈]²⁺ + HO₂⁻ ⇌ [Ca(HO₂)(H₂O)₆]⁺ + 2 H₂O.", "ωB97M-V": 3.9, "PBE0-D3(BJ)": 3.8, "r²SCAN-D4": 3.3}, {"member": "phosphate, as H₂PO₄⁻", "note": "[Ca(H₂O)₈]²⁺ + H₂PO₄⁻ ⇌ [Ca(H₂PO₄)(H₂O)₇]⁺ + H₂O.", "ωB97M-V": -0.2, "PBE0-D3(BJ)": 0.9, "r²SCAN-D4": -0.3}, {"member": "silicate, as H₃SiO₄⁻", "note": "[Ca(H₂O)₈]²⁺ + H₃SiO₄⁻ ⇌ [Ca(H₃SiO₄)(H₂O)₆]⁺ + 2 H₂O.", "ωB97M-V": 2.3, "PBE0-D3(BJ)": 3.3, "r²SCAN-D4": 1.7}], "agreement": {"margin": 0.5, "all methods": {"on_each_member's_sign": {"agree": 7, "disagree": 0, "too_close_to_tell": 3}, "on_each_pair's_order": {"agree": 33, "disagree": 0, "too_close_to_tell": 12}}, "PBE0-D3(BJ) against ωB97M-V": {"on_each_member's_sign": {"agree": 7, "disagree": 0, "too_close_to_tell": 3}, "on_each_pair's_order": {"agree": 34, "disagree": 0, "too_close_to_tell": 11}, "mean_difference": 1.35, "mean_absolute_difference_as_percent_of_the_mean_size": 48.8, "mean_absolute_difference_in_changes_between_members_as_percent_of_their_mean_size": 38.9}, "r²SCAN-D4 against ωB97M-V": {"on_each_member's_sign": {"agree": 9, "disagree": 0, "too_close_to_tell": 1}, "on_each_pair's_order": {"agree": 38, "disagree": 0, "too_close_to_tell": 7}, "mean_difference": 0.0, "mean_absolute_difference_as_percent_of_the_mean_size": 12.8, "mean_absolute_difference_in_changes_between_members_as_percent_of_their_mean_size": 18.7}}}, {"quantity": "log₁₀ K of binding, with no outer waters", "methods_and_checks": ["Single points in def2-TZVPD and SMD water, with any CCSD(T) in a local approximation (DLPNO) and near its basis limit, on B3LYP-D4's structures and vibrations of the lowest forms that a learned potential proposed, at 25 °C. Each species' form was chosen by ωB97M-V, allowing for outer waters, and so needn't be its lowest without them, or in another method. Against 553 binding constants that were measured, or follow from measured constants, ωB97M-V's values with no outer waters were 9.3 powers of ten off on average (185% of their mean size), with a mean error of +9.3. The other methods' average misses were: PBE0-D3(BJ) 10.0, r²SCAN-D4 10.1, LC-ωPBE-D3(BJ) 10.4, CCSD(T) 9.1 (on 188). Between like-charged cases that differ only in the ion or the ligand, the 2741 changes were off by 121% of their measured mean size, and 93% of the 1754 of a power of ten or more had the right sign. Within one oxidation state, the 2708 changes were off by 120% of their measured mean size, and 93% of the 1736 of a power of ten or more had the right sign. The check of ωB97M-V, whose marks were 2 powers of ten, 50% and 85%, was missed."], "members": [{"member": "acetate, as C₂H₃O₂⁻", "note": "[Ca(H₂O)₉]²⁺ + C₂H₃O₂⁻ ⇌ [Ca(C₂H₃O₂)(H₂O)₆]⁺ + 3 H₂O.", "ωB97M-V": 8.7, "PBE0-D3(BJ)": 8.8, "r²SCAN-D4": 8.3, "LC-ωPBE-D3(BJ)": 9.6}, {"member": "acetylacetonate, as C₅H₇O₂⁻", "note": "[Ca(H₂O)₉]²⁺ + C₅H₇O₂⁻ ⇌ [Ca(C₅H₇O₂)(H₂O)₅]⁺ + 4 H₂O.", "ωB97M-V": 13.2, "PBE0-D3(BJ)": 14.0, "r²SCAN-D4": 12.4, "LC-ωPBE-D3(BJ)": 15.2}, {"member": "bromide, as Br⁻", "note": "[Ca(H₂O)₉]²⁺ + Br⁻ ⇌ [CaBr(H₂O)₆]⁺ + 3 H₂O. Its record lists a doubt.", "ωB97M-V": 6.1, "PBE0-D3(BJ)": 7.6, "r²SCAN-D4": 5.6, "LC-ωPBE-D3(BJ)": 8.3}, {"member": "chloride, as Cl⁻", "note": "[Ca(H₂O)₉]²⁺ + Cl⁻ ⇌ [CaCl(H₂O)₆]⁺ + 3 H₂O.", "ωB97M-V": 7.7, "PBE0-D3(BJ)": 8.7, "r²SCAN-D4": 7.4, "LC-ωPBE-D3(BJ)": 9.7}, {"member": "fluoride, as F⁻", "note": "[Ca(H₂O)₉]²⁺ + F⁻ ⇌ [CaF(H₂O)₇]⁺ + 2 H₂O.", "ωB97M-V": 14.9, "PBE0-D3(BJ)": 15.8, "r²SCAN-D4": 16.5, "LC-ωPBE-D3(BJ)": 15.1}, {"member": "glycinate, as C₂H₄NO₂⁻", "note": "[Ca(H₂O)₉]²⁺ + C₂H₄NO₂⁻ ⇌ [Ca(C₂H₄NO₂)(H₂O)₅]⁺ + 4 H₂O.", "ωB97M-V": 9.7, "PBE0-D3(BJ)": 10.6, "r²SCAN-D4": 9.0, "LC-ωPBE-D3(BJ)": 11.8}, {"member": "nitrate, as NO₃⁻", "note": "[Ca(H₂O)₉]²⁺ + NO₃⁻ ⇌ [Ca(NO₃)(H₂O)₆]⁺ + 3 H₂O.", "ωB97M-V": 6.0, "PBE0-D3(BJ)": 6.3, "r²SCAN-D4": 5.8, "LC-ωPBE-D3(BJ)": 7.1}, {"member": "peroxide, as HO₂⁻", "note": "[Ca(H₂O)₉]²⁺ + HO₂⁻ ⇌ [Ca(HO₂)(H₂O)₆]⁺ + 3 H₂O.", "ωB97M-V": 10.5, "PBE0-D3(BJ)": 11.2, "r²SCAN-D4": 11.0, "LC-ωPBE-D3(BJ)": 11.5}, {"member": "phosphate, as H₂PO₄⁻", "note": "[Ca(H₂O)₉]²⁺ + H₂PO₄⁻ ⇌ [Ca(H₂PO₄)(H₂O)₇]⁺ + 2 H₂O.", "ωB97M-V": 5.8, "PBE0-D3(BJ)": 6.8, "r²SCAN-D4": 6.1, "LC-ωPBE-D3(BJ)": 6.8}, {"member": "silicate, as H₃SiO₄⁻", "note": "[Ca(H₂O)₉]²⁺ + H₃SiO₄⁻ ⇌ [Ca(H₃SiO₄)(H₂O)₆]⁺ + 3 H₂O.", "ωB97M-V": 8.9, "PBE0-D3(BJ)": 10.9, "r²SCAN-D4": 9.4, "LC-ωPBE-D3(BJ)": 11.0}], "agreement": {"margin": 0.5, "all methods": {"on_each_member's_sign": {"agree": 10, "disagree": 0}, "on_each_pair's_order": {"agree": 36, "disagree": 0, "too_close_to_tell": 9}}, "PBE0-D3(BJ) against ωB97M-V": {"on_each_member's_sign": {"agree": 10, "disagree": 0}, "on_each_pair's_order": {"agree": 38, "disagree": 0, "too_close_to_tell": 7}, "mean_difference": 0.92, "mean_absolute_difference_as_percent_of_the_mean_size": 10.1, "mean_absolute_difference_in_changes_between_members_as_percent_of_their_mean_size": 17.2}, "r²SCAN-D4 against ωB97M-V": {"on_each_member's_sign": {"agree": 10, "disagree": 0}, "on_each_pair's_order": {"agree": 40, "disagree": 0, "too_close_to_tell": 5}, "mean_difference": 0.0, "mean_absolute_difference_as_percent_of_the_mean_size": 6.3, "mean_absolute_difference_in_changes_between_members_as_percent_of_their_mean_size": 23.2}, "LC-ωPBE-D3(BJ) against ωB97M-V": {"on_each_member's_sign": {"agree": 10, "disagree": 0}, "on_each_pair's_order": {"agree": 37, "disagree": 0, "too_close_to_tell": 8}, "mean_difference": 1.46, "mean_absolute_difference_as_percent_of_the_mean_size": 16.0, "mean_absolute_difference_in_changes_between_members_as_percent_of_their_mean_size": 22.3}}}, {"quantity": "the product's shortest bond from the centre to that ligand, in Å", "methods_and_checks": ["B3LYP-D4 in C-PCM water, with no outer waters. Each species' form was chosen by ωB97M-V, allowing for outer waters, and so needn't be its lowest without them, or in another method."], "members": [{"member": "acetate, as C₂H₃O₂⁻", "note": "In [Ca(C₂H₃O₂)(H₂O)₆]⁺.", "B3LYP-D4": 2.441}, {"member": "acetylacetonate, as C₅H₇O₂⁻", "note": "In [Ca(C₅H₇O₂)(H₂O)₅]⁺.", "B3LYP-D4": 2.329}, {"member": "bromide, as Br⁻", "note": "In [CaBr(H₂O)₆]⁺.", "B3LYP-D4": 3.067}, {"member": "chloride, as Cl⁻", "note": "In [CaCl(H₂O)₆]⁺.", "B3LYP-D4": 2.69}, {"member": "fluoride, as F⁻", "note": "In [CaF(H₂O)₇]⁺.", "B3LYP-D4": 2.408}, {"member": "glycinate, as C₂H₄NO₂⁻", "note": "In [Ca(C₂H₄NO₂)(H₂O)₅]⁺.", "B3LYP-D4": 2.445}, {"member": "nitrate, as NO₃⁻", "note": "In [Ca(NO₃)(H₂O)₆]⁺.", "B3LYP-D4": 2.497}, {"member": "peroxide, as HO₂⁻", "note": "In [Ca(HO₂)(H₂O)₆]⁺.", "B3LYP-D4": 2.292}, {"member": "phosphate, as H₂PO₄⁻", "note": "In [Ca(H₂PO₄)(H₂O)₇]⁺.", "B3LYP-D4": 2.464}, {"member": "silicate, as H₃SiO₄⁻", "note": "In [Ca(H₃SiO₄)(H₂O)₆]⁺.", "B3LYP-D4": 2.345}]}]}